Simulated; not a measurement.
{"formula": "Ir3S8", "space_group": "R-3", "property": "electric field gradients and quadrupole couplings", "method": {"name": "r²SCAN", "program": "dft", "known_error": "These runs use the DFT code's usual PAW data, as the ground state did."}, "notes": ["The gradients are for atoms at rest. Vzz is the tensor's principal value of largest size. A coupling is the size of eQVzz/h, for the isotope's tabulated quadrupole moment Q (Stone, IAEA, INDC(NDS)-0833, 2021). A site's number counts its element's sites in the structure's order.", "Spin–orbit coupling is left out, which can move the gradients at and beside Ir. In our tests it moved some heavy elements' by next to nothing, and Bi's in Bi₂Se₃ by over half.", "The gradients are those of the magnetic state, whose order, uneven filling of the orbitals or slight distortion can give a site a gradient or an asymmetry that the structure's symmetry forbids. Where it makes a site's atoms differ, the largest is given. An NQR line leaves out the hyperfine field of that order, which would split it.", "The remaining notes are on the crystal's structure and ground state.", "The ground state's two gaps alone don't show whether spin–orbit coupling has inverted the bands."], "caution": "Some of these results are doubtful; see the notes after them.", "structure": {"cell": {"a": 7.993, "c": 9.965}, "sites": [["Ir", "9d", 0.5, 0, 0.5], ["S", "6c", 0, 0, 0.1283], ["S", "18f", 0.0208, 0.264, 0.3679]], "relaxed_in": "r²SCAN", "starting_structure": "a calculated one from the Materials Project"}, "values": {"sites": {"Ir": {"Vzz_1e21_V_per_m2": -3.95, "asymmetry": 0.82, "Vzz_axis": "at right angles to c", "isotope": "191Ir", "quadrupole_coupling_size_MHz": 78.0, "highest_NQR_line_MHz": 43.1}, "S1": {"Vzz_1e21_V_per_m2": -5.12, "asymmetry": 0.0, "isotope": "33S", "quadrupole_coupling_size_MHz": 8.6, "highest_NQR_line_MHz": 4.3}, "S2": {"Vzz_1e21_V_per_m2": 18.0, "asymmetry": 0.95, "isotope": "33S", "quadrupole_coupling_size_MHz": 30.3, "highest_NQR_line_MHz": 17.3}}}, "ground_state": {"method": "r²SCAN", "program": "dft", "energy_above_hull_meV_per_atom": 0, "magnetic_order": "antiferromagnetic"}, "notes_on_the_results": {"notes": ["By Löwdin's projections in the DFT code, Ir's d orbitals hold 7.83 electrons, and dxy + dx²−y² − (dxz + dyz)/2 − dz² is −0.12, with z along the axis of Vzz. These counts move charge from anions to cations, so they compare only between sites with like neighbours, and to about 0.03 electron. A positive imbalance makes Vzz more positive, but uneven p orbitals, which aren't counted, often outweigh it.", "The gradient at Ir is less sure than the known error says.", "At S1 and S2, a coarser mesh of k-points may change the gradient by up to a quarter, or by 0.04 × 10²¹ V/m² where it is small.", "Where the asymmetry is near 1, Vzz's sign and axis say little.", "The remaining notes are on the crystal's structure and ground state.", "Learned potentials relaxed some other structures of this formula and put them higher, and DFT didn't calculate them, so one may still be lower.", "DFT often gives a metal weak moments that the real one lacks, so this one's may not be real.", "The ground state's bands, in r²SCAN, touch or overlap only slightly, and that functional can close a real gap."]}, "run_times": {"this_property": ["r²SCAN single point with electric field gradients (22 atoms, 8×8×8 k-mesh, spin-polarised): 4.2 min on 16 vCPUs (Intel Xeon).", "r²SCAN single point with electric field gradients on a coarser k-mesh as a check (22 atoms, 320 k-points, spin-polarised): 45 s on 16 vCPUs (Intel Xeon).", "r²SCAN single point (22 atoms, 324 k-points, spin-polarised): 38 s on 16 vCPUs (AMD EPYC).", "Together these used 89 vCPU-minutes."]}}